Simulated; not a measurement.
{"formula": "Rb2NbSBr5", "space_group": "I4mm", "property": "Bader charges", "method": {"name": "r²SCAN+rVV10, with Bader's analysis of the density", "program": "our DFT code", "known_error": "In our tests on over 100 crystals, our DFT code's and VASP's mean charges of an element differed by 0.01 e in the median, and by about 0.3 e at most, in perchlorates, where our DFT code's match a calculation with all the electrons."}, "notes": ["Sites are numbered by element in the order of the structure's list, and are given only where an element's atoms differ by 0.05 e or more.", "A Bader charge is not an oxidation state: in a salt it's usually smaller, and in an alloy it also counts how the atoms share the space.", "Our own script averages the atoms' charges, and gives any maximum of the density on a bond between two like atoms of a non-metal or metalloid to those atoms.", "The remaining notes are on the crystal's structure and ground state.", "The gap of a halide in r²SCAN+rVV10 is typically 25 to 35% too narrow, by our tests."], "structure": {"cell": {"a": 7.296, "c": 10.536}, "sites": [["Rb", "4b", 0, 0.5, 0], ["Nb", "2a", 0, 0, 0.2231], ["S", "2a", 0, 0, 0.0156], ["Br", "2a", 0, 0, 0.4885], ["Br", "8c", 0.2474, 0.2474, 0.2516]], "relaxed_in": "r²SCAN+rVV10", "starting_structure": "a calculated one from the Alexandria database"}, "values": {"mean_charges_e": {"Rb": 0.87, "Nb": 2.09, "S": -0.75, "Br": -0.61}, "charges_of_unlike_sites_e": {"Br1": -0.71, "Br2": -0.59}, "mean_basin_volumes_Å3": {"Rb": 28.1, "Nb": 12.3, "S": 33.2, "Br": 35.8}}, "ground_state": {"method": "r²SCAN+rVV10", "program": "our DFT code", "energy_above_hull_meV_per_atom": 0, "magnetic_order": "none"}, "run_times": {"this_property": ["Our DFT code, r²SCAN+rVV10 single point with Bader charges (9 atoms, 5×5×5 k-mesh): 21 s on 4 vCPUs (AMD EPYC)."]}}